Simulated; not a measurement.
{"formula": "PdTi3Se6", "space_group": "R-3", "property": "band gap", "method": {"name": "HSE06, without phonons or spin–orbit coupling", "program": "dft", "known_error": "In our tests HSE06 closed several narrow gaps, of up to 0.3 eV, and an optical one of 0.75 eV. A zero can also be false where the real crystal has a lower symmetry."}, "notes": ["The calculation keeps the crystal's symmetry, so it could miss a gap that needs orbitals or charges to order, or atoms to pair."], "values": {"band_gap_eV": 0.0}, "structure": {"cell": {"a": 6.213, "c": 18.597}, "sites": [["Pd", "3a", 0, 0, 0], ["Ti", "3b", 0, 0, 0.5], ["Ti", "6c", 0, 0, 0.1655], ["Se", "18f", 0.0007, 0.3397, 0.915]], "relaxed_in": "r²SCAN", "starting_structure": "a calculated one from the Open Quantum Materials Database"}, "ground_state": {"method": "r²SCAN", "program": "dft", "energy_above_hull_meV_per_atom": 9, "band_gap_eV": 0.0, "magnetic_order": "none"}, "run_times": {"this_property": ["HSE06 single point with band energies (10 atoms, 81 k-points, bands at 8 k-points): 44 s on 16 vCPUs (AMD EPYC).", "HSE06 single point (10 atoms, 81 k-points): 21 s on 16 vCPUs (AMD EPYC).", "Together these used 17 vCPU-minutes."]}}